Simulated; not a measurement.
{"formula": "GaAl3P4", "space_group": "P-43m", "property": "large polarons", "method": {"name": "r²SCAN, by Fröhlich's model and Feynman's solution of it, from the band masses, the Born charges and the vibrations at Γ", "program": "dft", "known_error": "In our tests on six simple semiconductors and halides, the electrons' coupling lay within 20% of the value that follows from measurements in five (listed by Devreese, arXiv:cond-mat/0004497) and was half of it in CuCl (whose measured phonon we took from memory), and holes, edges of d or f bands and compounds of Pb, Bi or Po weren't tested."}, "notes": ["Masses are in electron masses, at the polar phonons' energy from each band edge, and α is the Fröhlich coupling. The model leaves out short-range forces, which can trap a carrier whatever its α.", "Here k is in the reciprocal vectors of the cell that is given.", "The remaining notes are on the crystal's structure and ground state.", "The gap in r²SCAN is typically 20 to 30% too narrow, by our tests."], "values": {"electron_frohlich_coupling": 0.341, "electron_polaron_binding_meV": 20, "electron_polaron_mass_m_e": 0.65, "hole_frohlich_coupling": 0.35, "hole_polaron_binding_meV": 20, "hole_polaron_mass_m_e": 0.65, "mean_longitudinal_polar_phonon_meV": 57}, "structure": {"cell": {"a": 5.474}, "sites": [["Ga", "1a", 0, 0, 0], ["Al", "3c", 0, 0.5, 0.5], ["P", "4e", 0.2502, 0.2502, 0.2502]], "relaxed_in": "r²SCAN", "starting_structure": "an ordered model of a disordered alloy, made by putting other elements into a structure from the Materials Project or the Crystallography Open Database and relaxing it with the learned potential PET-OMat"}, "ground_state": {"method": "r²SCAN", "program": "dft", "energy_above_hull_meV_per_atom": 3, "magnetic_order": "none"}, "notes_on_the_results": {"notes": ["ε∞ is 7.83 and ε₀ is 9.99, and 1/ε∞ − 1/ε₀, as a mean over directions, is 0.0276. The longitudinal polar modes that screen most lie at about 60 meV.", "Electrons, at a point near k = (0.07, 0, 0): the conductivity mass is 0.61, and α uses ⟨√m⟩² = 0.64. Summed over the polar modes, α is 0.34, and with a mean phonon of 57 meV the length √(ħ/2mω) is 10.2 Å. The polaron is bound by 19.7 meV, and its mass is 0.65.", "Holes, at Γ: the conductivity mass is 0.61, and α uses ⟨√m⟩² = 0.67, over 3 bands. Summed over the polar modes, α is 0.35, and with a mean phonon of 57 meV the length √(ħ/2mω) is 9.9 Å. The polaron is bound by 20.2 meV, and its mass is 0.65. With the band's anisotropy, the coupling is taken to add to the polaron's mass as α = 0.40 would in a round band. By direction and band, the masses run from about 0.14 to 3.6 or more, so one mass stands for them only roughly."]}, "run_times": {"this_property": ["r²SCAN DFPT Γ-point phonons, permittivity and Born charges with their ground state (8 atoms, 5×5×5 k-mesh, 5×5×5 k-mesh for the density and further k-points of its own for the field's response): 39 s on 4 vCPUs (Intel Xeon 6975P-C).", "r²SCAN single point with band energies, 3 runs (8 atoms, 54 k-points): from 5 s (bands at 1 k-point) to 9 s (bands at 49 k-points) on 4 vCPUs (AMD EPYC), summing to 23 s.", "Together these used 4.1 vCPU-minutes."]}}